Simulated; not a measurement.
{"film": "Ni", "face": "Ni(111)", "precursor": "Ni(CO)4", "co_reactants": ["H2"], "about": "A calculated cycle of thermal atomic layer deposition (ALD), in growth on one face of the film itself, so it says nothing of nucleation on another material. Its values are calculated, and use a measurement only where they say so. The precursor and the process may never have been tried, and volatility wasn't calculated. * marks an adsorbed species, (g) a gas and (s) a solid. Formulas show which atoms are joined, and no multiple bonds.", "caveat": "In rev-vdW-DF2's tests of this slab with Cl, CO and an adatom, a finer k-mesh than the energies' moved an energy of adsorption by up to 0.01 eV (0.8%), a wider cell (where the site was the same) by 0.007 eV (0.4%), and more held layers by 0.01 eV (0.6%), where the percentages are of those energies' mean size. r²SCAN+rVV10 makes the clean slab a stronger magnet than rev-vdW-DF2 does (0.81 μB an atom against 0.65), and can stand apart on it: counted from CH₄ and H₂, it puts a C atom 0.48 eV higher, against at most 0.13 on the pure metals without spin.", "series": ["Thermal ALD on Ni(111) with H2, in which the metal's precursor changes", "Thermal ALD on Ni(111) from Ni(CO)4, in which the co-reactant changes", "Thermal ALD from Ni(CO)4 and H2, in which the film or its face changes"], "conditions": "Ni(CO)4 at 10 Pa for 2 s, then H2 at 100 Pa for 10 s, each followed by 5 s in vacuum.", "method": {"slab": "The slab was cut from the crystal at rev-vdW-DF2's lattice (a = 3.497 Å), and is 6.1 Å thick, with its lowest 50% of atoms held. It's a magnet in rev-vdW-DF2, with up to 0.7 μB on an atom, and the learned potentials that proposed its structures take no spin.", "dft": "Plane-wave PAW DFT in our DFT code. Each adsorbed fragment and each step was calculated alone on a slab about 11 to 14 Å wide. Learned potentials proposed poses and paths, and rev-vdW-DF2 gave the structures and the adsorbates' harmonic vibrations. r²SCAN+rVV10, optB88-vdW and RPBE are single points on those. optB88-vdW is close kin to rev-vdW-DF2, so their agreement shows little. RPBE has no dispersion, and can leave a molecule unbound on those structures, which acts as a false barrier to its landing, so its kinetics means little for bulky precursors.", "network": "The steps were listed by rule: the loss of each ligand, the scissions of small fragments, chosen transfers of H and of ligands, and the ways to volatile products. A step outside that list may be faster. A metal complex or silane that any of our cycles doses is taken only in the pose in which it lands, even where a step makes it on the face. Some have a form that is lower by 0.2 to about 2 eV, so such a step can be far too slow. No step here joins C* to C2*, which can matter. ", "rates": "Harmonic transition-state theory, on the adsorbates' own modes less a saddle's lowest, with those under 50 cm⁻¹ raised to that, and ideal gases with their full entropy. There's no tunnelling, and equivalent paths count once. Diffusion and a molecule's landing in its adsorbed state are assumed to have no barrier. An atom joins or leaves a solid, with no barrier, as a bare adatom. On a flat face a lone one usually lies well above the solid, so the last ligand may leave more easily at a real step or island. A metal atom can also do so with one of the face's O, as at a kink, and in a further run with one halogen. Either can give etching, which may or may not be real. Where DFT's layers of a compound film's own elements, or of Al or Zn, gather into islands, atoms also pass straight between those and the solids, which can speed etching as well as growth, though a step's values are a lone adatom's. Other atoms first have to leave theirs.", "simulation": "Our own mean-field rate equations, with 15 sites a nm² and nothing fitted to measurements, ran from the clean face for up to 100 cycles. Residues can go on building up for thousands, so even a growth that isn't marked as still changing may later fall, or stop. By-products never return, one with a metal, Si or B but no C or H leaves no faster than its vapour pressure in that functional allows (where it isn't also a reactant, and the calculated solids and 100 Pa of O2 can make it up; RPBE's is often many powers of ten above the others', and can give false etching), and the face keeps its structure. In a cycle, residues stay on top and block the face, and a solid that their chemical potentials favour is only noted. The precursor was also run by itself, on the steps that all its cycles on this face share, and once more with its metal's carbides, nitrides, oxides and phosphides free to grow and one atomic layer of the film within reach. Any carbon of its own can also become graphite, with no barrier, in a third such run, and in no other. In those three its own O, and its N except on a nitride, are crowded as its other fragments are. No other solid has a surface of its own, so the model can miss the growth of an oxide that ends a real window. The cycles ended sooner only where they repeated exactly, or were very slow to integrate. Any others are marked as still changing if their deposit varied by over 5% plus 0.005 atoms a nm² in the last 30, unless they swing. A swing's mean can depend on the time steps. Bare foreign adatoms that are under 1e-20 a site name no solid, unless the face also holds islands of them, or bare carbon chains.", "crowding": "A fragment's binding weakens as in DFT's layers of it, or of one with the same two or more atoms other than H, and steeply beyond the densest, which a small cell can make too sharp for a large ligand. Any other, and NH3, is raised by the layer's spreading pressure times its van der Waals footprint, and if it's volatile by at most its binding. Any attraction in DFT's layers is left out, unless single atoms gather into islands. A gas with a calculated vapour pressure counts as volatile above 1e-4 Pa, a sharp switch that can itself start or stop the growth. Only this cycle's own layers lend their curves, so another cycle on this face may crowd the same fragment differently. A molecule that may lie on top of the layer takes almost no room, so one that evaporates slowly can pile up past a layer. A metal complex's saddle is raised as its reactants are, and any other by the mean of its two sides. There are no hydrogen bonds between unlike species, so NH3 and H2O are hindered too much. In 5678 of our rev-vdW-DF2 calculations of a fragment or a saddle in a layer of another, made after this rule was chosen, the mean rise was 0.52 eV, and 0.80 eV by this rule, whose mean error was 0.50 eV (77% of the rises' mean size). 40% of those layers were of O, CO, Cl or F, and 75% on pure metals. A full layer can jam, since a step's products need their whole size in it, which can give a false lack of growth. Growth can be very sensitive to those sizes: making one residue 7% smaller cut one cycle's a hundredfold, and giving fragments that differ only in H their own sizes, in place of one, moved some onsets by over 200 K, in several functionals alike. The model also assumes that H crowds only H, that bare metal atoms crowd only each other, that a co-reactant's own O, N, halogen, Si, B, Al or Zn species crowd only each other (but for O beside a halide or oxide precursor), and that all the rest crowd each other. In DFT's layers those groups do crowd each other. The assumption stands in for a real layer's defects and for reactions on top of it, so the groups' amounts can add up to more than a real face holds. One further run has a single group."}, "checks_against_measurements": ["This model missed our pass mark against published processes (70% of each outcome right, and temperatures within 50 K, better than guessing their median and 75% in order). So did an earlier version, whose cases guided its changes. It ran at its own doses, on flat faces, and is fitted to no case, but wasn't built blind to any. Growth counted, self-limited or not, at any temperature that the paper tried, unless one foreign solid stayed favoured. The figures are rev-vdW-DF2's. Its new cases are too few for a pass. Of 6 processes that grew the metal, it grew it in 3, but all of those are just old cases with one more dose. In 6 that grew an oxide or a nitride, it grew no metal, but nothing else either. For 7 precursors, its temperatures of decomposition were a mean 219 K from the published ones (42% of the absolute temperature; +162 K with its sign), or 120 K (23%; +40 K) if their carbon can become graphite, against 85 K for guessing their median. Many of the published ones are only upper bounds, and one is disputed. On the old cases, which are no test of the changes, it grew the metal in 19 of the 24 that did (RPBE in 4, and rev-vdW-DF2 in 2 if every adsorbate crowds every other), and wrongly in 3 of the 11 that didn't. It was off by 78 K (16%; +58 K) in 18 lowest reported temperatures of growth, against 47 K for guessing, and by 267 K (50%; +255 K) in 8 of decomposition, or 126 K (24%; +37 K) with graphite, against 86 K. Temperatures outside 50 to 650 °C count as those ends, and without graphite 9 of the 15 precursors didn't decompose below 650 °C. Most of the processes that grew the metal burn the ligands of Ru, Rh or Ir, and none confirms the model's growth from a chloride, or of a silicide or an aluminide.", "The model also missed our pass mark on published processes for Co, Cu, Ni, Pt, W and four nitrides, with no silicide or aluminide among them. They were listed beforehand, but the model was then changed after runs on closely related cycles, and a few weren't calculated. In rev-vdW-DF2 it grew the metal in 13 of 15 that did (7 if every adsorbate crowds every other, and 4 in RPBE), though two of those were only a Cu precursor's own decomposition. The count stayed at 13 until more of nitrogen's steps were added, which made it 14, but that came after these results had been seen, so the gain is no test. It grew the metal in just 2 of 12 more that had been set aside as poorer tests. It grew a conducting nitride in 2 of 10 that did, and only from 450 °C. Of 28 that gave an oxide, another nitride or nothing, it wrongly grew the conductor in 11 (4 with that crowding), and nothing in 14. With O₂ or O₃ as the only co-reactant, all 12 processes of Co, Cu, Ni and W really gave oxides, but it gave the metal in 7. It was off by a mean 122 K (23% of the absolute temperature; +89 K with its sign) in 11 lowest reported temperatures of growth, most of all on the nitrides, against 79 K for guessing their median. In 11 temperatures of decomposition, many only bounds and none on Cu or Ni, it was off by 264 K (51%; +264 K), or 135 K (26%; +84 K) with graphite, against 66 K. Those figures count as 650 °C the 2 that didn't grow below that, and the 7 that didn't decompose (1 with graphite).", "Against the tabulated enthalpies of 26 whole reactions of 12 precursors (halides, carbonyls and RuO₄), for each molecule of precursor, the mean absolute error was 1.57 eV (47% of the mean size) in rev-vdW-DF2, 1.59 (47%) in r²SCAN+rVV10, 1.94 (57%) in optB88-vdW and 1.76 (52%) in RPBE. Every one was too far uphill in every method, so the methods' spread doesn't show this error. VASP repeated three of them in all but RPBE, and was a further 0.05 to 0.36 eV uphill (2% to 13% of the error). In rev-vdW-DF2, 93 differences between them of over 0.3 eV (5.1 on average) were 15% off, and 95% had the right sign. So rev-vdW-DF2 missed our pass mark (0.5 eV and 15%). For 3 that burn two precursors' ligands, the mean absolute error was 5.53 eV (8.9% of the mean size) in rev-vdW-DF2, 4.46 (7.1%) in r²SCAN+rVV10, 5.67 (9.1%) in optB88-vdW and 4.88 (7.8%) in RPBE. So rev-vdW-DF2 missed our pass mark (the same).", "Against 15 barriers of small molecules on Ru, Rh, Ir and NiAl, derived from measurements (three are those of functionals that match molecular beams, one of them RPBE), the mean absolute error was 0.41 eV (46% of the mean size) in rev-vdW-DF2, 0.50 (55%) in r²SCAN+rVV10, 0.35 (39%) in optB88-vdW and 0.16 (18%) in RPBE. On average rev-vdW-DF2 put the 7 from the gas 0.56 eV (77%) too low, the 5 splittings on the surface 0.29 eV (31%) too low and the 3 recombinations 0.28 eV (22%) too high. In rev-vdW-DF2, 29 differences between them of over 0.2 eV (0.87 on average) were 58% off, and 86% had the right sign. So rev-vdW-DF2 missed our pass mark (0.2 eV and 25%, with differences under 50% off and 85% right in sign). RPBE met it. Trends between faces are barely tested. No measured case had a halogen, a precursor or a large ligand, or was on Mo or a silicide.", "Against 9 binding energies of H, O and small molecules on Ru, Rh and Ir, derived from measurements, the mean absolute error was 0.33 eV (29% of the mean size) in rev-vdW-DF2, 0.49 (43%) in r²SCAN+rVV10, 0.33 (29%) in optB88-vdW and 0.29 (25%) in RPBE. In rev-vdW-DF2, all of them were too strong. RPBE's error is mostly that of NH₃ and two alkanes, which it binds too weakly or not at all. In rev-vdW-DF2, 7 differences between them of over 0.2 eV (0.61 on average) were 25% off, and 100% had the right sign. So rev-vdW-DF2 missed our pass mark (0.2 eV and 25%, with differences under 50% off and 85% right in sign). Trends between faces are barely tested. No measured case had a halogen, a precursor or a large ligand, or was on Mo or a compound."], "this_network": {"fragments": 37, "steps": {"with a saddle": 56, "with no saddle on their lowest proposed path": 2}, "layers": 10}, "how_steps_are_given": "Each functional's list is the reaction energy and the barrier (electronic, in eV), and log10 of the rate constant per second at 200, 300 and 400 °C. All are for the bare face, and count from reactants that lie apart, so crowding changes them. A rate is the constant times each reactant's coverage, and a landing's is for one site at its dose's pressure. The bonds and the prefactor are rev-vdW-DF2's, and the prefactor goes with the electronic barrier at 300 °C. The lists of fastest steps rank only scissions, chosen transfers and desorption, and not additions or most other reverse steps, which may be faster.", "cycle": {"simulation": "rev-vdW-DF2's at 75 °C", "outcome": "unlimited growth", "its last cycle's balance for each Ni atom, to two figures, without traces but with side reactions, which an endless supply of gas can make huge": "Ni(CO)4(g) → Ni(s) + 4 CO(g)", "route": "One closed route along that cycle's net flows, for one unit of Ni. Others run beside it, so its net reaction needn't be the balance. On balance this route takes up no H2.", "net": {"reaction": "Ni(CO)4(g) → Ni(s) + 4 CO(g)", "electronic energy, and free energy at 200, 300 and 400 °C with each gas at 1 bar, in eV": {"rev-vdW-DF2": [2.85, 0.69, 0.28, -0.12], "r²SCAN+rVV10": [2.96, 0.81, 0.4, 0.0], "optB88-vdW": [2.76, 0.6, 0.19, -0.21], "RPBE": [2.65, 0.5, 0.09, -0.31]}, "agreement": "The functionals agree on the sign at 300 °C, where they differ by up to 0.31 eV, or 129% of its mean size.", "by_other_methods": {"about": "Enthalpy at 298 K, partly from measurement. The gases and the solid's free atoms are in each method, in Gaussians, with rev-vdW-DF2's vibrations. The atoms condense by their elements' measured enthalpies of sublimation (CRC Handbook, 2000), and a compound forms from its elements in rev-vdW-DF2. It has no spin–orbit coupling, whose lowering of a heavy atom would put deposition further downhill. No rate or simulation uses it. Against the tabulated enthalpies of 12 reductions of gaseous halides and oxides by H₂, the mean absolute error was 0.46 eV (20% of the mean size) in ωB97M-V, 0.55 (23%) in ωB97M(2) and 0.35 (15%) in CCSD(T). So ωB97M-V missed our pass mark (0.5 eV and 15%). On the 26 reactions by which the slabs' methods were checked, the mean absolute error was 0.72 eV (21% of the mean size) in ωB97M-V, 0.85 (25%) in ωB97M(2) and 0.32 (9.4%) in CCSD(T). On the 3 that burn ligands, the mean absolute error was 1.68 eV (2.7% of the mean size) in ωB97M-V, 1.68 (2.7%) in ωB97M(2) and 0.32 (2.1%) in CCSD(T) (on the 1 that gave a value). No scored case had Rh or Ir. The double hybrid ωB97M(2) can break down on Ni and Co complexes: it gives 4.0 eV for Ni(CO)4 → Ni + 4 CO, over twice CCSD(T)'s 1.9. No scored case had Co.", "enthalpy_at_25_°C_eV": {"CCSD(T)": 1.86, "ωB97M-V": 0.74, "ωB97M(2)": 4.01}}}, "doses": [{"dose": "Ni(CO)4", "sum": "Ni(CO)4(g) → Ni(s) + 4 CO(g)", "steps": [{"step": "Ni(CO)4(g) → Ni(CO)4*", "rev-vdW-DF2": [-2.75, 0.0, 3.8, 3.7, 3.7], "r²SCAN+rVV10": [-3.07, 0.0, 3.8, 3.7, 3.7], "optB88-vdW": [-2.69, 0.0, 3.8, 3.7, 3.7], "RPBE": [-1.13, 0.0, 3.8, 3.7, 3.7]}, {"step": "Ni(CO)4* → Ni(CO)3* + CO*", "note": "Its lowest proposed path had no saddle. Any further barrier is the height of a pose on that path over the lowest one.", "rev-vdW-DF2": [-1.15, 0.0, 13.0, 13.1, 13.1], "r²SCAN+rVV10": [-1.12, 0.0, 13.0, 13.1, 13.1], "optB88-vdW": [-1.01, 0.0, 13.0, 12.9, 12.7], "RPBE": [-0.65, 0.03, 11.1, 11.1, 11.1], "log10_prefactor": 13.1}, {"step": "Ni(CO)3* → Ni(CO)2* + CO*", "note": "Its lowest proposed path had no saddle. Any further barrier is the height of a pose on that path over the lowest one.", "rev-vdW-DF2": [-0.18, 0.0, 13.0, 13.1, 13.1], "r²SCAN+rVV10": [0.09, 0.09, 11.8, 12.0, 12.2], "optB88-vdW": [-0.14, 0.0, 13.0, 13.1, 13.1], "RPBE": [-0.3, 0.0, 13.0, 13.1, 13.1], "log10_prefactor": 13.1}, {"step": "Ni(CO)2* → Ni(CO)* + CO*", "rev-vdW-DF2": [0.11, 0.24, 9.8, 10.3, 10.6], "r²SCAN+rVV10": [0.1, 0.2, 10.2, 10.6, 10.9], "optB88-vdW": [0.04, 0.17, 10.5, 10.8, 11.1], "RPBE": [0.01, 0.18, 10.4, 10.8, 11.0], "bonds_at_the_saddle": "Ni–O 3.23 Å", "log10_prefactor": 12.4}, {"step": "Ni(CO)* → Ni* + CO*", "rev-vdW-DF2": [-0.03, 0.09, 11.7, 11.9, 12.0], "r²SCAN+rVV10": [0.11, 0.16, 11.0, 11.3, 11.5], "optB88-vdW": [-0.06, 0.06, 12.0, 12.1, 12.2], "RPBE": [-0.14, 0.01, 12.6, 12.6, 12.6], "bonds_at_the_saddle": "Ni–C 2.98 Å", "log10_prefactor": 12.7}, {"step": "CO* → CO(g)", "times": "4", "rev-vdW-DF2": [2.01, 2.01, -4.7, -1.1, 1.4], "r²SCAN+rVV10": [2.03, 2.03, -4.9, -1.3, 1.2], "optB88-vdW": [1.93, 1.93, -3.9, -0.4, 2.0], "RPBE": [1.48, 1.48, 1.0, 3.6, 5.4], "log10_prefactor": 16.5}, {"step": "Ni* → Ni(s)", "reaction_energy_eV": {"rev-vdW-DF2": -1.17, "r²SCAN+rVV10": -1.26, "optB88-vdW": -1.11, "RPBE": -1.05}}]}]}, "competing_reactions": {"fastest_steps_of_each_reactant_and_ligand": {"Ni(CO)4*": [{"step": "Ni(CO)4* → Ni(CO)3* + CO*", "values": "as above"}, {"step": "Ni(CO)4* → Ni(CO)4(g)", "rev-vdW-DF2": [2.75, 2.75, -11.8, -6.8, -3.3], "r²SCAN+rVV10": [3.07, 3.07, -15.1, -9.6, -5.7], "optB88-vdW": [2.69, 2.69, -11.1, -6.2, -2.8], "RPBE": [1.13, 1.13, 5.5, 7.5, 8.9], "log10_prefactor": 17.4}], "H2*": [{"step": "H2* → 2 H*", "rev-vdW-DF2": [-0.82, 0.07, 13.0, 13.1, 13.1], "r²SCAN+rVV10": [-0.85, 0.07, 13.0, 13.1, 13.1], "optB88-vdW": [-0.79, 0.1, 12.8, 12.9, 12.9], "RPBE": [-0.76, 0.09, 12.9, 13.0, 13.0], "bonds_at_the_saddle": "H–H 1.13 Å", "log10_prefactor": 13.7}, {"step": "H2* → H2(g)", "rev-vdW-DF2": [0.26, 0.26, 11.8, 12.2, 12.4], "r²SCAN+rVV10": [0.35, 0.35, 10.9, 11.4, 11.7], "optB88-vdW": [0.2, 0.2, 12.5, 12.7, 12.9], "RPBE": [0.0, 0.0, 13.0, 13.1, 13.1], "log10_prefactor": 14.4}], "CO*": [{"step": "CO* → CO(g)", "values": "as above"}, {"step": "CO* → C* + O*", "rev-vdW-DF2": [1.17, 2.83, -17.4, -12.2, -8.6], "r²SCAN+rVV10": [1.05, 2.79, -17.0, -11.9, -8.3], "optB88-vdW": [1.19, 2.84, -17.6, -12.3, -8.7], "RPBE": [1.51, 3.11, -20.4, -14.7, -10.7], "bonds_at_the_saddle": "C–O 1.83 Å", "log10_prefactor": 12.7}]}, "the_precursor_alone": {"about": "One dose and purge of the precursor on the clean face at 400 °C, in rev-vdW-DF2's simulation.", "gases_given_off_less_taken_up_per_nm2": {"CO(g)": 620000, "Ni(CO)4(g)": -160000}, "left_on_each_nm2": {}, "one_of_its_routes": "Ni(CO)4(g) → Ni(s) + 4 CO(g)", "steps": [{"step": "Ni(CO)4(g) → Ni(CO)4*", "values": "as above"}, {"step": "Ni(CO)4* → Ni(CO)3* + CO*", "values": "as above"}, {"step": "Ni(CO)3* → Ni(CO)2* + CO*", "values": "as above"}, {"step": "Ni(CO)2* → Ni(CO)* + CO*", "values": "as above"}, {"step": "Ni(CO)* → Ni* + CO*", "values": "as above"}, {"step": "CO* → CO(g)", "times": "4", "values": "as above"}, {"step": "Ni* → Ni(s)", "values": "as above"}]}, "by_thermodynamics": {"about": "Each reactant's most favourable overall reaction by itself or with the film, whatever its rate, among the calculated solids and this network's gases, by rev-vdW-DF2's free energy at 300 °C.", "Ni(CO)4": {"reaction": "Ni(CO)4(g) → Ni(s) + 2 C(s) + 2 CO2(g)", "electronic energy, and free energy at 200, 300 and 400 °C with each gas at 1 bar, in eV": {"rev-vdW-DF2": [-2.22, -2.36, -2.4, -2.44], "r²SCAN+rVV10": [-2.35, -2.49, -2.53, -2.57], "optB88-vdW": [-2.1, -2.24, -2.28, -2.31], "RPBE": [-1.62, -1.76, -1.8, -1.84]}, "agreement": "The functionals agree on the sign at 300 °C, where they differ by up to 0.73 eV, or 32% of its mean size."}, "H2": "none"}, "decomposition_in_the_gas": {"method": "Single points in Gaussian bases in our DFT code, on PBE0-D3(BJ) structures, for the single steps that a search with the learned potential OrbMol-v2 found likeliest. Saddles have transition-state theory's rates, and bonds that break without one a ceiling, from rejoining at every collision. The rates are for 10 Pa of the vapour in 100 Pa of N2, and are forward ones alone, so less is lost where the products rejoin. Surfaces, chains and routes of several steps aren't counted, and can be far faster. Against 5 measured rates of silanes' and aluminium alkyls' eliminations at high pressure, the rates were off by a mean factor of 18.1 in ωB97M-V, 19.8 in PBE0-D3(BJ) and 86.0 in r²SCAN-D4. As free-energy barriers, in ωB97M-V, 8 differences between them of over 0.2 eV (0.68 on average) were 29% off, and 100% had the right sign. So ωB97M-V missed our pass mark (tenfold, with differences under 50% off and 85% right in sign). No transition metal's rate was checked, nor the slowing at low pressure. These rates aren't in the simulation.", "Ni(CO)4": {"fastest_at_400_°C": "Ni(CO)4 → Ni(CO)3 + CO", "doubts": ["Some of these results are doubtful; see the notes after them."], "log10 of a ceiling on the calculated channels' forward rate per second at 200, 300 and 400 °C": {"ωB97M-V": [4.4, 5.4, 6.0], "PBE0-D3(BJ)": [3.4, 4.7, 5.5], "r²SCAN-D4": [1.8, 3.6, 4.7], "ωB97M(2)": [0.3, 2.5, 3.9], "CCSD(T)": [2.6, 4.2, 5.1]}, "notes_on_the_results": {"doubts": ["ωB97M-V's energy of Ni(CO)4 → Ni(CO)3 + CO is 29 kJ/mol below CCSD(T)'s 131 (both electronic), so the main value is unsure."]}}, "H2": {"fastest_at_400_°C": "H2 → 2 H", "log10 of a ceiling on the calculated channels' forward rate per second at 200, 300 and 400 °C": {"ωB97M-V": [-39.8, -31.6, -25.8], "PBE0-D3(BJ)": [-38.0, -30.1, -24.5], "r²SCAN-D4": [-39.4, -31.3, -25.6], "ωB97M(2)": [-39.8, -31.6, -25.8], "CCSD(T)": [-40.2, -31.9, -26.1]}}}}, "simulated_growth": {"about": "Simulated every 25 °C. Growth is the metal's atoms a nm² in the last cycle, and counts from 0.15. It's unlimited, as in chemical vapour deposition, if it's over 30 or if a dose of the precursor by itself still deposits over a quarter as much after 200 to 1,900 s of it, on the shared steps, which lack any traps or routes that this cycle's add. That deposit may then still be changing, by tenfold or more. What one reactant deposits otherwise is named at about that share, and etching is a net loss of the metal. Such rates assume an endless supply of gas. Self-limited growth needn't be saturated, since the cycle may clear the residues that stop a reactant by itself. A window is where growth is self-limited, the metal's share of the deposit is within 9 at.% of the film's, the precursor doesn't go on depositing with its residues, and no foreign solid is named. One is named only if it's favoured at the end of every dose (in unlimited growth, of the precursor's), among the elements and the incomplete set of compounds, nearly all binary, that were calculated. The face also has to hold over one atom a nm² of each of its foreign elements, even if only in whole ligands, so a solid may be favoured within a window too. Of several, the one that gains most for each of its atoms is named, though another may be more stable. All four functionals put every checked deposition from a halide, a carbonyl or RuO4 too far uphill, by about half of its enthalpy's mean size, so a lack of growth, or etching, may be false even where they agree.", "doubt": "With no Hubbard U, rev-vdW-DF2 forms NiO from its elements with a static energy of -1.50 eV, 40% less in size than r²SCAN+rVV10's -2.51, so it may miss an oxide. The precursor's carbon has no sink in the model's main runs, so any that stays shuts the face, and limits the growth by assumption. A lack of deposition by the precursor alone, or a window's upper end, is therefore no sign that it's stable. In the other limit, if its carbon can also become graphite with no barrier, which may be too easy, the precursor alone first goes on depositing at 75 °C in rev-vdW-DF2. Only bare C atoms and chains become graphite, so any other fragments can jam the face, and delay that by over 100 K.", "rev-vdW-DF2": {"outcomes": {"50 °C": "no growth of Ni", "75 to 475 °C": "unlimited growth", "500 to 650 °C": "unlimited growth, with solid C favoured"}, "°C": [100, 150, 200, 250, 300, 350, 400], "Ni in a cycle": [3.4, 130, 2200, 22000, 120000, 160000, 160000], "Ni from the precursor alone, with no sink for its carbon": [3.4, 130, 2200, 22000, 120000, 160000, 160000], "Ni from the precursor alone, if its residues can form solids, and its carbon graphite, with no barrier": [3.4, 130, 2200, 22000, 120000, 160000, 160000], "C left in broken ligands by its first dose": [0, 0, 0, 0, 0, 0, 0], "at_50_°C_where_the_cycles_give_no_growth": {"left_on_each_nm2": {"CO*": 9.5, "H*": 6.4}, "most_limiting_step": "CO* → CO(g), in the dose and purge of Ni(CO)4. Its barrier on the bare face is 2.01 eV. Made ten times faster both ways, it raises the growth a few cycles later from 0.029 to 0.2, the most of 3 tried that pile up no residue. Over the last 20 of 200 more cycles the mean growth is 0.2 with that haste, and 0.029 without."}}, "r²SCAN+rVV10": {"outcomes": {"50 °C": "no growth of Ni", "75 to 150 °C": "unlimited growth, with solid C favoured", "175 to 475 °C": "unlimited growth", "500 to 650 °C": "unlimited growth, with solid C favoured"}, "°C": [100, 150, 200, 250, 300, 350, 400], "Ni in a cycle": [1.3, 44, 870, 9500, 64000, 160000, 160000], "Ni from the precursor alone, with no sink for its carbon": [1.3, 44, 870, 9500, 64000, 160000, 160000], "Ni from the precursor alone, if its residues can form solids, and its carbon graphite, with no barrier": [1.3, 44, 870, 9500, 64000, 160000, 160000], "C left in broken ligands by its first dose": [0, 0, 0, 0, 0, 0, 0], "at_50_°C_where_the_cycles_give_no_growth": {"left_on_each_nm2": {"H*": 18, "CO*": 9.5}, "most_limiting_step": "CO* → CO(g), in the dose and purge of Ni(CO)4. Its barrier on the bare face is 2.03 eV. Made ten times faster both ways, it raises the growth a few cycles later from 0.027 to 0.18, the most of 3 tried that pile up no residue. Over the last 20 of 200 more cycles the mean growth is 0.18 with that haste, and 0.027 without."}}, "optB88-vdW": {"outcomes": {"50 °C": "no growth of Ni", "75 to 475 °C": "unlimited growth", "500 to 625 °C": "unlimited growth, with solid C favoured", "650 °C": "unlimited growth"}, "°C": [100, 150, 200, 250, 300, 350, 400], "Ni in a cycle": [10, 350, 5400, 47000, 160000, 160000, 160000], "Ni from the precursor alone, with no sink for its carbon": [10, 350, 5400, 47000, 160000, 160000, 160000], "Ni from the precursor alone, if its residues can form solids, and its carbon graphite, with no barrier": [10, 350, 5400, 47000, 160000, 160000, 160000], "C left in broken ligands by its first dose": [0, 0, 0, 0, 0, 0, 0], "at_50_°C_where_the_cycles_give_no_growth": {"left_on_each_nm2": {"CO*": 9.5, "H*": 0.86}, "most_limiting_step": "CO* → CO(g), in the dose and purge of Ni(CO)4. Its barrier on the bare face is 1.93 eV. Made ten times faster both ways, it raises the growth a few cycles later from 0.11 to 0.73, the most of 4 tried that pile up no residue. Over the last 20 of 200 more cycles the mean growth is 0.73 with that haste, and 0.11 without."}}, "RPBE": {"outcomes": {"50 to 650 °C": "unlimited growth"}, "°C": [100, 150, 200, 250, 300, 350, 400], "Ni in a cycle": [740, 12000, 80000, 170000, 170000, 160000, 160000], "Ni from the precursor alone, with no sink for its carbon": [740, 12000, 80000, 170000, 170000, 160000, 160000], "Ni from the precursor alone, if its residues can form solids, and its carbon graphite, with no barrier": [740, 12000, 80000, 170000, 170000, 160000, 160000], "C left in broken ligands by its first dose": [0, 0, 0, 0, 0, 0, 0]}, "rev-vdW-DF2, if every adsorbate crowds every other": {"50 °C": "no growth of Ni", "75 to 475 °C": "unlimited growth", "500 to 650 °C": "unlimited growth, with solid C favoured"}}, "one_simulated_cycle": {"about": "Cycle 3 of rev-vdW-DF2's simulation at 75 °C, on each nm². Only the largest amounts are given.", "doses": [{"dose": "Ni(CO)4", "gases_given_off_less_taken_up": {"CO(g)": 1.5, "Ni(CO)4(g)": -0.38, "H2(g)": 0.37}, "left_after_its_purge": {"CO*": 9.5, "H*": 0.69}}, {"dose": "H2", "gases_given_off_less_taken_up": {"H2(g)": -0.37}, "left_after_its_purge": {"CO*": 9.5, "H*": 1.4}}]}, "simulated_window_up_to_400_°C": {"rev-vdW-DF2": "none", "r²SCAN+rVV10": "none", "optB88-vdW": "none", "RPBE": "none", "agreement": "No functional has one.", "rev-vdW-DF2, if every adsorbate crowds every other": "none"}}